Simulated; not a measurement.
{"fragment": "MoO(EtCp)", "formula": "MoC7H9O", "abbreviations": {"EtCp": "ethylcyclopentadienyl, C7H9"}, "face": "Mo(110)", "about": "Part of a network of reactions for the thermal atomic layer deposition of Mo on itself. The slab was cut from the crystal at rev-vdW-DF2's lattice (a = 3.149 Å), and is 6.7 Å thick, with its lowest 50% of atoms held. In rev-vdW-DF2's tests of this slab with Cl, CO and an adatom, a finer k-mesh than the energies' moved an energy of adsorption by up to 0.03 eV (1.5%), a wider cell (where the site was the same) by 0.02 eV (0.8%), and more held layers by 0.02 eV (0.9%), where the percentages are of those energies' mean size. ", "method": "Plane-wave PAW DFT. rev-vdW-DF2 made the structures and vibrations, from starts that learned potentials proposed, and r²SCAN+rVV10, optB88-vdW and RPBE are single points on those structures. optB88-vdW is close kin to rev-vdW-DF2, so their agreement shows little, and RPBE has no dispersion, so it binds large fragments too weakly. A star marks what is adsorbed. Each fragment is alone in its cell on a clean face, where a film that grows is crowded and rough. Energies are electronic, with no zero-point energy unless they say so. The slab is Mo64, with its lowest 32 atoms held, in a cell of 1.12 nm² by 25 Å, with a dipole correction. Its k-mesh is 2×2 shifted for structures and 3×3 for energies, which are extrapolated from a Gaussian smearing of 0.2 eV. Each energy had a search for lower electronic states. rev-vdW-DF2's also tested for a magnet, and the other methods have spin only where it found one. Free molecules and solids were relaxed in rev-vdW-DF2 too, in cells and meshes of their own, and each method has one cutoff for them and the slab. Atoms count as bonded within 1.22 times the sum of their covalent radii plus 0.1 Å, and hollows of different stacking aren't told apart. Wavenumbers are with the slab held still, so by the reduced mass the stretch of a bond to one of its atoms is too low, by up to about half where that atom is much the lighter.", "search": "The learned potential PET-MAD relaxed 112 starts, which were made by docking it at random sites. It then tried 96 changes to the lowest. Another learned potential relaxed 144 more starts. DFT relaxed 5 of the proposed structures.", "known_errors": ["Against 9 binding energies of H, O and small molecules on Ru, Rh and Ir, derived from measurements, the mean absolute error was 0.33 eV (29% of the mean size) in rev-vdW-DF2, 0.49 (43%) in r²SCAN+rVV10, 0.33 (29%) in optB88-vdW and 0.29 (25%) in RPBE. In rev-vdW-DF2, all of them were too strong. RPBE's error is mostly that of NH₃ and two alkanes, which it binds too weakly or not at all. In rev-vdW-DF2, 7 differences between them of over 0.2 eV (0.61 on average) were 25% off, and 100% had the right sign. So rev-vdW-DF2 missed our pass mark (0.2 eV and 25%, with differences under 50% off and 85% right in sign). Trends between faces are barely tested. No measured case had a halogen, a precursor or a large ligand, or was on Mo or a compound.", "In all 26 whole reactions that were checked against tabulated enthalpies (of metal halides, carbonyls and RuO₄), all four methods put the way from the gaseous precursor to the film too far uphill, by a mean 1.6 to 1.9 eV a molecule (47% to 57% of the mean size). Their spread doesn't show this error, and how it's shared among the steps is unknown.", "A random 75 early fragments were searched again, about three times as hard and from another seed. In rev-vdW-DF2 that found a state over 0.1 eV lower (3% of a mean formation energy) in 6 of them, by at most 0.8 eV. The larger ones among them had had about 50 to 65 starts on PET-MAD, where later ones have 112."], "first_starts_that_became_something_else_on_PET-MAD": {"MoO(cyclo[C(CH2CH3)CCHCHCH])* + H*": 2}, "formation_energy_eV": {"reaction": "Mo(solid) + 7 CH4(g) + H2O(g) → MoO(EtCp)* + 10.5 H2(g)", "rev-vdW-DF2": 3.84, "r²SCAN+rVV10": 4.45, "optB88-vdW": 3.74, "RPBE": 6.57, "range": "2.83 eV, 61% of their mean size (0.71 eV without RPBE)", "signs": "agree"}, "in_rev-vdW-DF2": {"bonded": "Mo to 4 Mo; C to 1 Mo (×2); C to 3 Mo; H to 1 Mo; O to 3 Mo", "bonds_to_the_slab_Å": {"Mo1–Mo(s)": [2.42, 2.52, 2.81, 2.96], "C10–Mo(s)": [2.26], "C12–Mo(s)": [2.37, 2.46, 2.56], "H13–Mo(s)": [2.13], "C14–Mo(s)": [2.38], "O18–Mo(s)": [2.1, 2.12, 2.28]}, "own_bonds_Å": {"C2–C6": 1.53, "C6–C9": 1.5, "C9–C10": 1.42, "C10–C12": 1.49, "Mo1–C14": 2.4, "C12–C14": 1.51, "Mo1–C16": 2.18, "C9–C16": 1.43, "C14–C16": 1.47, "Mo1–O18": 2.07}, "bader_charge_e": -1.49, "bader_charges_e": {"Mo1": 0.56, "C2": 0.03, "C6": 0.05, "C9": -0.02, "C10": -0.22, "C12": -0.36, "C14": -0.28, "C16": -0.25, "O18": -1.14}, "work_function_eV": {"clean": 4.84, "with_it": 3.81}, "d_band_centre_of_the_bonded_atoms_when_clean_eV": -0.21, "largest_move_of_a_slab_atom_Å": 0.18, "wavenumbers_cm-1": "56 68 82 115 126 146 176 210 223 249 277 331 345 360 380 432 469 527 570 592 620 702 745 757 815 862 886 910 965 986 1014 1040 1043 1110 1134 1190 1234 1236 1289 1354 1361 1399 1414 1440 1447 2590 2892 2922 2925 2988 2993 3012 3018 3050", "poses_and_their_eV_above_it_on_the_structures_mesh": [["Mo to 4 Mo; C to 1 Mo (×2); C to 3 Mo; H to 1 Mo; O to 3 Mo", 0.0], ["Mo to 4 Mo; C to 1 Mo (×2); C to 3 Mo; H to 1 Mo; O to 3 Mo", 0.02], ["Mo to 4 Mo; O to 3 Mo", 0.18], ["Mo to 4 Mo; O to 3 Mo", 0.2], ["Mo to 4 Mo; C to 1 Mo (×2); C to 2 Mo (×3); O to 3 Mo", 0.27]], "structure_Å": "Mo1 0.00 0.00 1.89; C2 -2.55 -1.90 4.16; H3 -2.05 -1.20 4.85; H4 -2.82 -1.34 3.25; H5 -3.49 -2.22 4.64; C6 -1.67 -3.10 3.82; H7 -1.42 -3.65 4.75; H8 -2.23 -3.81 3.19; C9 -0.38 -2.76 3.14; C10 0.36 -3.68 2.35; H11 0.28 -4.76 2.54; C12 1.63 -3.04 1.91; H13 2.57 -3.63 2.14; C14 1.62 -1.66 2.52; H15 2.55 -1.23 2.90; C16 0.39 -1.58 3.34; H17 0.31 -0.98 4.26; O18 -0.37 1.98 1.40; Mo(s) 1.82 -1.30 0.18; Mo(s) 1.04 1.28 -0.02; Mo(s) -0.96 -1.24 0.05; Mo(s) -1.90 1.38 0.09; Mo(s) -0.04 -3.80 0.13; Mo(s) 2.79 -3.92 0.04; Mo(s) -0.06 3.81 0.10"}, "run_times": ["a search for a fragment's poses with the learned potential PET-MAD (82 atoms): 556 s on 16 vCPUs (AMD EPYC).", "relaxations with a learned potential, and not DFT (82 atoms): 19 s on one shared H100.", "rev-vdW-DF2 relaxation of a slab, 6 runs (64 to 82 atoms): 29 to 758 s each on 16 vCPUs (AMD EPYC, Intel Xeon).", "rev-vdW-DF2 single point on a slab, with a search for lower electronic states, 3 runs (64 to 82 atoms): 20 to 345 s each on 16 vCPUs (AMD EPYC).", "r²SCAN+rVV10 single point on a slab, with a search for lower electronic states, 2 runs (64 to 82 atoms): 166 to 192 s each on 16 vCPUs (AMD EPYC).", "optB88-vdW single point on a slab, with a search for lower electronic states, 2 runs (64 to 82 atoms): 41 to 63 s each on 16 vCPUs (AMD EPYC).", "RPBE single point on a slab, with a search for lower electronic states, 2 runs (64 to 82 atoms): 45 to 47 s each on 16 vCPUs (AMD EPYC).", "rev-vdW-DF2 force constants of an adsorbate by finite differences in the DFT code, 3 runs (82 atoms): 707 to 1,302 s each on 16 vCPUs (AMD EPYC, Intel Xeon)."]}